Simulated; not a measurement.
{"formula": "ZrTe2", "space_group": "C2/m", "property": "Bader charges", "method": {"name": "r²SCAN+rVV10, with Bader's analysis of the density", "program": "our DFT code", "known_error": "In our tests on over 100 crystals, our DFT code's and VASP's mean charges of an element differed by 0.01 e in the median, and by about 0.3 e at most, in perchlorates, where our DFT code's match a calculation with all the electrons."}, "notes": ["Sites are numbered by element in the order of the structure's list, and are given only where an element's atoms differ by 0.05 e or more.", "A Bader charge is not an oxidation state: in a salt it's usually smaller, and in an alloy it also counts how the atoms share the space.", "Our own script averages the atoms' charges, and gives any maximum of the density on a bond between two like atoms of a non-metal or metalloid to those atoms.", "Electrons between the atoms, as in an electride, count as an atom's unless the density has a maximum there.", "The values leave out spin–orbit coupling."], "structure": {"cell": {"a": 11.3, "b": 3.903, "c": 8.472, "beta": 121.06}, "sites": [["Zr", "4i", 0.1516, 0, 0.1965], ["Te", "4i", 0.1547, 0, 0.5517], ["Te", "4i", 0.4099, 0, 0.1095]], "relaxed_in": "r²SCAN+rVV10", "starting_structure": "a calculated one from the Alexandria database"}, "values": {"mean_charges_e": {"Zr": 1.6, "Te": -0.8}, "charges_of_unlike_sites_e": {"Te1": -0.68, "Te2": -0.92}, "mean_basin_volumes_Å3": {"Zr": 15.3, "Te": 32.4}}, "ground_state": {"method": "r²SCAN+rVV10", "program": "our DFT code", "energy_above_hull_meV_per_atom": 75, "magnetic_order": "none"}, "notes_on_the_results": {"notes": ["The remaining notes are on the crystal's structure and ground state.", "The crystal lies 75 meV per atom above another structure of this formula, one from the Materials Project in space group P-3m1."]}, "run_times": {"this_property": ["Our DFT code, r²SCAN+rVV10 single point with Bader charges (6 atoms, 540 k-points): 11 s on 16 vCPUs (AMD EPYC)."]}}